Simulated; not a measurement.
{"formula": "Hf2Pd3Zn", "space_group": "P4mm", "property": "orbital make-up of the electronic states", "method": {"name": "r²SCAN, with Löwdin's projections of the states", "program": "our DFT code", "known_error": "In our tests on 61 crystals, our DFT code and VASP agreed within 0.05 eV on a centre and 1 point on a share nine times in ten, but another choice of orbitals often changes a share by 10 to 60% of itself, and typically moves a centre by 0.1 eV, or by 0.3 for an early metal's d and 0.7 for a metal's p."}, "notes": ["Our DFT code projects the states on free atoms' orbitals, made orthogonal by Löwdin's method, and our own script averages over energy, so counts and shares are approximate.", "A shell's centre is the mean energy of the middle 80% of its filled states, over all its element's atoms, and its marks are the means around their 10% and 90% points. Its count includes its share of the bonds, so a formally empty shell has one too.", "In our tests against measurement (in arXiv:1505.05245 and arXiv:2007.11150), r²SCAN put the d states of Zn and Cd 1.6 to 3.2 eV too high.", "Energies are from the Fermi level, and states are counted down to −12 eV, or −17 for Hf 5d and Zn 3d. A shell may have gaps between its marks, so its centre is a mean and needn't be a level. Weight in a distant band can pull a mark far out, and the centre too.", "Densities of states are of both spins, and are converged to about 5%, except beside narrow peaks and in dips. Those at the Fermi level are averaged over about 0.1 eV, so beside a steep edge they take in its tail.", "The rest of the states lies in shells that aren't named, such as most elements' outer s, or in no orbital, as between the atoms. Most metals' empty p shells aren't projected on, so their neighbours' counts and shares take in part of that weight.", "These states are calculated without spin–orbit coupling, which would split Hf 5d."], "structure": {"cell": {"a": 3.432, "c": 8.539}, "sites": [["Hf", "1a", 0, 0, 0], ["Hf", "1b", 0.5, 0.5, 0.4843], ["Pd", "1a", 0, 0, 0.3314], ["Pd", "1a", 0, 0, 0.6711], ["Pd", "1b", 0.5, 0.5, 0.1435], ["Zn", "1b", 0.5, 0.5, 0.8171]], "relaxed_in": "r²SCAN", "starting_structure": "a calculated one from the Open Quantum Materials Database"}, "values": {"filled_shells": {"Hf 5d": {"electrons_per_atom": 3.0, "centre_eV": -2.79, "lower_mark_eV": -5.4, "upper_mark_eV": -0.5}, "Pd 4d": {"electrons_per_atom": 9.2, "centre_eV": -3.65, "lower_mark_eV": -5.0, "upper_mark_eV": -2.2}, "Zn 3d": {"electrons_per_atom": 9.9, "centre_eV": -7.65, "lower_mark_eV": -7.8, "upper_mark_eV": -7.3}}, "states_at_the_fermi_level_per_eV_per_atom": 0.38, "mean_states_per_eV_per_atom_in_ranges_from_the_fermi_level": {"−1.5 to 0 eV": 0.47, "−0.3 to 0 eV": 0.4, "0 to 0.3 eV": 0.34, "0 to 1.5 eV": 0.45}, "shares_at_the_fermi_level_percent": {"Hf 5d": 52, "Pd 4d": 15, "the rest": 33}, "states_at_the_fermi_level_per_eV_per_atom_of_its_element": {"Hf 5d": 0.59, "Pd 4d": 0.11, "Zn 3d": 0.007}}, "ground_state": {"method": "r²SCAN", "program": "our DFT code", "energy_above_hull_meV_per_atom": 0, "magnetic_order": "none"}, "notes_on_the_results": {"notes": ["Within 1.5 eV of the Fermi level the density of states, per eV and atom and averaged over about 0.1 eV, is highest (1.04) at +1.35 eV. Within 1.5 eV of the Fermi level it is lowest (0.17) at +0.70 eV."]}, "run_times": {"this_property": ["Our DFT code, r²SCAN single point with density of states (6 atoms, 400 k-points, 2,888-point k-mesh for the density of states): 80 s on 4 vCPUs (AMD EPYC)."]}}